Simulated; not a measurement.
{"formula": "Sr4LaAg5", "space_group": "P4/mmm", "property": "electric field gradients and quadrupole couplings", "method": {"name": "r²SCAN", "program": "dft", "known_error": "In our tests on 74 crystals, 83 quadrupole couplings of various elements lay typically 10% from the measured ones, and within 25% four times in five, though small ones can be far off."}, "notes": ["The gradients are for atoms at rest. Vzz is the tensor's principal value of largest size. A coupling is the size of eQVzz/h, for the isotope's tabulated quadrupole moment Q (Stone, IAEA, INDC(NDS)-0833, 2021). A site's number counts its element's sites in the structure's order."], "caution": "Some of these results are doubtful; see the notes after them.", "structure": {"cell": {"a": 3.881, "c": 19.426}, "sites": [["Sr", "2g", 0, 0, 0.1979], ["Sr", "2g", 0, 0, 0.3998], ["La", "1a", 0, 0, 0], ["Ag", "1d", 0.5, 0.5, 0.5], ["Ag", "2h", 0.5, 0.5, 0.0892], ["Ag", "2h", 0.5, 0.5, 0.3005]], "relaxed_in": "r²SCAN", "starting_structure": "a calculated one from the Alexandria database"}, "values": {"sites": {"Sr1": {"Vzz_1e21_V_per_m2": -0.97, "asymmetry": 0.0, "isotope": "87Sr", "quadrupole_coupling_size_MHz": 7.17, "highest_NQR_line_MHz": 1.19}, "Sr2": {"Vzz_1e21_V_per_m2": -0.13, "asymmetry": 0.0, "isotope": "87Sr", "quadrupole_coupling_size_MHz": 0.946, "highest_NQR_line_MHz": 0.158}, "La": {"Vzz_1e21_V_per_m2": 1.04, "asymmetry": 0.0, "Vzz_axis": "along c", "isotope": "139La", "quadrupole_coupling_size_MHz": 5.19, "highest_NQR_line_MHz": 1.11}, "Ag1": {"Vzz_1e21_V_per_m2": null}, "Ag2": {"Vzz_1e21_V_per_m2": -2.56, "asymmetry": 0.0}, "Ag3": {"Vzz_1e21_V_per_m2": 0.99, "asymmetry": 0.0}}}, "ground_state": {"method": "r²SCAN", "program": "dft", "energy_above_hull_meV_per_atom": 47, "magnetic_order": "none"}, "notes_on_the_results": {"notes": ["In 10²¹ V/m², Vzz comes out as +0.06 (asymmetry 0.00) at Ag1. That isn't given as a value, since it changes much with the k-points.", "At Sr1, Sr2, Ag2 and Ag3, a coarser mesh of k-points may change the gradient by up to a quarter, or by 0.04 × 10²¹ V/m² where it is small."]}, "run_times": {"this_property": ["r²SCAN single point with electric field gradients, 2 runs (10 atoms): 13 s (676 k-points) and 17 s (1,350 k-points) on 16 vCPUs (AMD EPYC)."]}}